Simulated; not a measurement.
{"formula": "La3SiN3Se2", "space_group": "R-3", "property": "relaxed structure and formation energy", "method": {"name": "r²SCAN", "program": "dft", "known_error": "On compounds other than oxides and halides in our tests, it missed measured formation enthalpies by 0.06 eV per atom and volumes by 1.6% on average. Its competing phases and elements may have used any of our builds. Put on one zero, their energies agreed within 0.13 meV per atom in nine of ten, but about one magnetic run in fifty ended in another state."}, "notes": ["A learned potential took the relaxation's first steps, and DFT finished it. No distortion of lower symmetry was looked for, except any that an order of spins or orbitals brings, so the crystal may be unstable against one.", "The hull is built from a list of measured and predicted phases of these elements, in the same method. Most of those were relaxed by a learned potential and then loosely by DFT, which in a few left the potential's cell as it was.", "A label such as La1 counts that element's sites, in the structure's order.", "Our list of phases has no other structure of this formula, so none was compared.", "The gap in r²SCAN is typically 20 to 30% too narrow, by our tests."], "structure": {"cell": {"a": 19.208, "c": 10.622}, "sites": [["La", "18f", 0.0139, 0.1473, 0.1169], ["La", "18f", 0.0206, 0.2526, 0.8089], ["La", "18f", 0.0829, 0.8553, 0.5189], ["Si", "18f", 0.0076, 0.0932, 0.7026], ["N", "18f", 0.0073, 0.0914, 0.3292], ["N", "18f", 0.0094, 0.1188, 0.8648], ["N", "18f", 0.0191, 0.1784, 0.6278], ["Se", "18f", 0.042, 0.542, 0.6651], ["Se", "18f", 0.0406, 0.2887, 0.3079]], "relaxed_in": "r²SCAN", "before_relaxation": {"source": "a guess, made by putting other elements into another crystal's structure, and relaxing or resizing it with learned potentials", "space_group": "R-3", "cell": {"a": 19.242, "c": 10.615}, "sites": [["La", "18f", 0.0136, 0.1485, 0.1118], ["La", "18f", 0.0185, 0.2512, 0.8056], ["La", "18f", 0.0734, 0.8491, 0.5355], ["Si", "18f", 0.0062, 0.0928, 0.7059], ["N", "18f", 0.006, 0.0909, 0.3236], ["N", "18f", 0.0081, 0.119, 0.868], ["N", "18f", 0.0187, 0.1768, 0.6265], ["Se", "18f", 0.0405, 0.541, 0.6648], ["Se", "18f", 0.0416, 0.2917, 0.2967]]}}, "values": {"formation_energy_eV_per_atom": -1.944, "energy_above_hull_meV_per_atom": 0, "cohesive_energy_eV_per_atom": 5.93, "band_gap_eV": 2.53, "gap_is_direct": true, "least_direct_gap_eV": 2.53, "density_g_per_cm3": 5.68, "volume_Å3_per_atom": 20.95, "magnetic_order": "none", "dimensions_of_bonding": 3, "is_polar": false, "nearest_neighbours_Å": {"Si–N": 1.73, "La–N": 2.33, "La–Se": 3.01}, "neighbours": {"La1": "4 N (2 at 2.47, 1 at 2.53 and 1 at 2.73 Å), 2 Si at 3.03 and 3.07 Å, 3 Se (2 at 3.12 and 1 at 3.22 Å) and 3 La (2 at 3.67 and 1 at 3.81 Å)", "La2": "2 N at 2.38 and 2.54 Å (67° apart), 5 Se at 3.01 to 3.47 Å, 1 Si at 3.15 Å and 1 La at 3.81 Å", "La3": "3 N (1 at 2.33, 1 at 2.40 and 1 at 2.90 Å, the nearest two 127° apart), 4 Se at 3.09 to 3.57 Å and 2 Si at 3.26 and 3.35 Å [1 more N at 3.31 Å]", "Si": "4 N (1 at 1.73, 2 at 1.74 and 1 at 1.79 Å) [SiN₄ tetrahedron, angles 102 to 115°]", "N1": "2 Si at 1.74 Å (118° apart) and 2 La at 2.47 and 2.90 Å", "N2": "1 Si at 1.79 Å and 4 La at 2.47 to 2.73 Å", "N3": "1 Si at 1.73 Å and 3 La (1 at 2.33, 1 at 2.38 and 1 at 2.40 Å)", "Se1": "6 La at 3.01 to 3.22 Å", "Se2": "6 La at 3.08 to 3.57 Å"}, "shortest_distances_of_other_pairs_Å": {"Si–Si": 2.98}, "lowest_mixture_of_other_formulas": [{"formula": "La4N2Se3", "space_group": "C2/c", "share_of_atoms": 0.5, "formation_energy_eV_per_atom": -2.14, "structure_is_from": "the Materials Project"}, {"formula": "La3Si6N11", "space_group": "P4bm", "share_of_atoms": 0.37, "formation_energy_eV_per_atom": -1.529, "structure_is_from": "the Materials Project"}, {"formula": "La3NSe3", "space_group": "Pnma", "share_of_atoms": 0.13, "formation_energy_eV_per_atom": -2.227, "structure_is_by_analogy": true}], "energy_above_that_mixture_meV_per_atom": -19}, "notes_on_the_results": {"notes": ["Its formula gives only the ratio of its atoms. Judged by their distances, some form Si3N9 groups.", "Through its 4 N and 3 Se, La1 shares faces with 3 La, edges with 5 La and 2 Si, and corners with 6 La and 1 Si. Through its 2 N and 5 Se, La2 shares a face with 1 La, edges with 11 La and 1 Si, and corners with 5 La. Through its 3 N and 4 Se, La3 shares edges with 10 La and 1 Si, and corners with 5 La and 2 Si. Through its 4 N, Si shares edges with 4 La, and corners with 3 La and 2 Si (Si–N–Si 118°).", "The formation energy is relative to double hcp La, diamond Si, N₂ molecules and trigonal Se.", "The relaxed crystal is itself among the listed phases, one built by analogy with a form of Pr₃SiN₃Se₂.", "No moments survive from a start with parallel spins.", "The band gap is direct, at Γ. The valence bands are as high at a point near k = (0.17, 0.58, 0.08), to within 0.01 eV. Here k is in the reciprocal axes of the conventional cell."]}, "run_times": {"relaxation_and_ground_state": ["The learned potential PET-MAD, first guess at the structure, which DFT may not use (54 atoms): 26 s on 4 vCPUs (Intel Xeon).", "r²SCAN single point, 2 runs (54 atoms): 37 s (54 k-points) and 50 s (3×3×3 k-mesh, spin-polarised) on 16 vCPUs (Intel Xeon).", "r²SCAN relaxation (54 atoms, 3×3×3 k-mesh, 8 steps): 34 s on 16 vCPUs (AMD EPYC).", "r²SCAN single point with band energies, 2 runs (54 atoms, 3×3×3 k-mesh): 22 s (bands at 14 k-points) and 71 s (bands at 26 k-points) on 16 vCPUs.", "Together these used 59 vCPU-minutes."]}}